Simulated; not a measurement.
{"formula": "NbVMoFe", "space_group": "F-43m", "property": "relaxed structure and formation energy", "method": {"name": "r²SCAN", "program": "dft", "known_error": "On magnetic metals in our tests, it missed measured formation enthalpies by 0.08 eV per atom and volumes by 2% on average. Its competing phases and elements may have used any of our builds. Put on one zero, their energies agreed within 0.13 meV per atom in nine of ten, but about one magnetic run in fifty ended in another state."}, "notes": ["A learned potential took the relaxation's first steps, and DFT finished it. No distortion of lower symmetry was looked for, except any that an order of spins or orbitals brings, so the crystal may be unstable against one.", "The hull is built from a list of measured and predicted phases of these elements, in the same method. Most of those were relaxed by a learned potential and then loosely by DFT, which in a few left the potential's cell as it was.", "In our tests the cohesive energies of 22 transition metals missed by 0.4 eV per atom on average, and a compound carries its elements' errors in proportion.", "The states at the Fermi level are averaged over about 0.1 eV.", "Our list of phases has no other structure of this formula, so none was compared.", "r²SCAN puts the magnetic metals Cr, Fe and Co too low in energy beside many of their compounds, so one that has been made can seem unstable, most of all where that element is among its competing phases. In our tests, the formation energies of CoSb, Co₂P, Zr₂Co, HfCo₂, FeGe, FeSi and Cr₃Si lay about 0.1 to 0.2 eV per atom above measured ones, but those of Pt's alloys with Cr or Fe (CrPt₃, FePt, FePt₃ and Fe₃Pt) lay about as far below.", "r²SCAN can give a metal moments that are too large, or that the real one lacks, and can choose the wrong order."], "values": {"formation_energy_eV_per_atom": -0.005, "energy_above_hull_meV_per_atom": 118, "cohesive_energy_eV_per_atom": 5.36, "band_gap_eV": 0.0, "states_at_fermi_level_per_eV_per_atom": 0.58, "unenhanced_sommerfeld_coefficient_mJ_per_K2_per_mol_of_atoms": 1.37, "density_g_per_cm3": 8.33, "volume_Å3_per_atom": 14.73, "magnetic_order": "ferrimagnetic", "kind_of_order_is_decided_in_this_method": true, "net_moment_μB_per_formula_unit": 0.77, "dimensions_of_bonding": 3, "is_polar": false, "nearest_neighbours_Å": {"Nb–Fe": 2.67, "V–Mo": 2.67}, "neighbours": {"Nb": "4 Fe at 2.67 Å, 4 Mo at 2.67 Å and 6 V at 3.09 Å", "V": "4 Mo at 2.67 Å, 4 Fe at 2.67 Å and 6 Nb at 3.09 Å", "Mo": "4 V at 2.67 Å, 4 Nb at 2.67 Å and 6 Fe at 3.09 Å", "Fe": "4 Nb at 2.67 Å, 4 V at 2.67 Å and 6 Mo at 3.09 Å"}, "lowest_mixture_of_other_formulas": [{"formula": "VFe2", "space_group": "I4/mmm", "share_of_atoms": 0.375, "formation_energy_eV_per_atom": -0.127, "structure_is_by_analogy": true}, {"formula": "NbMo", "space_group": "Pm-3m", "share_of_atoms": 0.375, "formation_energy_eV_per_atom": -0.13, "structure_is_from": "OQMD"}, {"formula": "Nb2V3Mo", "space_group": "R-3m", "share_of_atoms": 0.188, "formation_energy_eV_per_atom": -0.1, "structure_is_from": "Alexandria"}, {"formula": "VMo", "space_group": "Pm-3m", "share_of_atoms": 0.062, "formation_energy_eV_per_atom": -0.13, "structure_is_from": "OQMD"}], "energy_above_that_mixture_meV_per_atom": 118}, "structure": {"cell": {"a": 6.177}, "sites": [["Nb", "4a", 0, 0, 0], ["V", "4b", 0.5, 0.5, 0.5], ["Mo", "4c", 0.25, 0.25, 0.25], ["Fe", "4d", 0.75, 0.75, 0.75]], "relaxed_in": "r²SCAN", "before_relaxation": {"source": "a calculated one from the Alexandria database", "space_group": "F-43m", "cell": {"a": 6.133}, "sites": [["Nb", "4a", 0, 0, 0], ["V", "4b", 0.5, 0.5, 0.5], ["Mo", "4c", 0.25, 0.25, 0.25], ["Fe", "4d", 0.75, 0.75, 0.75]]}}, "notes_on_the_results": {"notes": ["The formation energy is relative to bcc Nb, bcc V, bcc Mo and ferromagnetic bcc Fe."]}, "run_times": {"relaxation_and_ground_state": ["The learned potential PET-OMat, first guess at the structure, which DFT may not use (4 atoms): 10 s on 4 vCPUs (AMD EPYC).", "r²SCAN single point (4 atoms, 6×6×6 k-mesh, spin-polarised): 18 s on 4 vCPUs (Intel Xeon).", "r²SCAN relaxation (4 atoms, 9×9×9 k-mesh, spin-polarised, 5 steps): 15 s on 4 vCPUs (Intel Xeon).", "r²SCAN relaxation (4 atoms, 15×15×15 k-mesh, spin-polarised, 4 steps): 9 s on 16 vCPUs (AMD EPYC).", "r²SCAN single point, 8 runs (light settings): from 6 s (4 atoms, 8×8×8 k-mesh) to 50 s (16 atoms, 128 k-points, spin-polarised) on 4 vCPUs (Intel Xeon), summing to 2.4 min.", "r²SCAN single point (16 atoms, 128 k-points, spin-polarised, light settings): 13 s on 16 vCPUs (AMD EPYC).", "r²SCAN single point with band energies (4 atoms, 15×15×15 k-mesh, bands at 132 k-points, spin-polarised): 36 s on 4 vCPUs (Intel Xeon).", "Together these used 21 vCPU-minutes."]}}